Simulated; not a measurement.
{"formula": "LiBaAs", "space_group": "P-6m2", "property": "phonon spectrum", "method": {"name": "harmonic phonons by finite displacements in r²SCAN+rVV10", "program": "The DFT code for the forces and phonopy 4.13 for the interpolation, with our own scripts for the force constants and sums", "known_error": "In our tests of r²SCAN on insulators without moments, the highest optical frequency at Γ, without any longitudinal shift, was typically 1.3% from the measured one (91 crystals) and the entropy at 298 K 1.2% (62), with nine in ten within about 6 and 4%, but one soft polar mode was 30% too low."}, "notes": ["The force constants are from frozen waves at 4 distinct wavevectors, on a superlattice that is at least 9 Å across.", "The LO–TO splitting is from Born charges and ε∞ found by perturbation theory with r²SCAN.", "The optical frequencies at Γ are without the shift of the longitudinal modes.", "On a superlattice under 10 Å across the displacements may be off by 5% or more, since it has few of the long waves on which they rest.", "The sums over the modes are given whether or not the crystal survives to each temperature, and leave out anharmonicity and thermal expansion.", "An instability between the calculated wavevectors could be missed, as could a weak one to a uniform strain.", "The Debye temperature is that of a Debye spectrum with the same mean frequency, and can lie far from the usual one, which rests on the sound waves.", "The dispersion's lines are in the reciprocal axes of the conventional cell, and run from Γ up to the wave that doubles the primitive cell. A point with * is interpolated, which is least sure for the lowest branches, and can make a real mode imaginary. At ζ = 0 the longitudinal modes have their shift for that direction. On a superlattice under 10 Å across, a low mode with * can be off by half or more, as one was in our test of HfVGe.", "The remaining notes are on the crystal's structure and ground state.", "A real form can lie above another if it is made at high pressure or temperature. DFT can also misrank two forms, as r²SCAN puts rutile above anatase, and hcp Co above bcc."], "caution": "The crystal's structure or ground state is in some doubt; see the notes after the results.", "values": {"has_imaginary_modes": false, "highest_frequency_cm-1": 383, "optical_frequencies_at_gamma_cm-1": [87, 109, 109, 314, 360, 360], "highest_longitudinal_frequency_at_gamma_cm-1": 383, "frequencies_at_zone_boundary_cm-1": {"M": [63, 70, 79, 104, 106, 158, 314, 359, 371], "A": [70, 70, 79, 79, 123, 129, 314, 360, 360], "L": [75, 75, 75, 109, 112, 143, 327, 356, 368]}, "dispersion_cm-1": {"(ζ, 0, 0)": {"ζ = 0": [0, 0, 0, 87, 109, 140, 314, 360, 383], "ζ = 1/8*": [22, 27, 45, 87, 109, 141, 314, 360, 382], "ζ = 1/4*": [42, 50, 81, 84, 107, 144, 314, 359, 378], "ζ = 3/8*": [56, 65, 81, 99, 106, 153, 314, 359, 373], "ζ = 1/2": [63, 70, 79, 104, 106, 158, 314, 359, 371]}, "(ζ, ζ, 0)": {"ζ = 0": [0, 0, 0, 87, 109, 140, 314, 360, 383], "ζ = 1/6*": [47, 58, 84, 87, 111, 144, 314, 360, 376], "ζ = 1/4*": [61, 76, 80, 97, 122, 147, 314, 361, 369], "ζ = 1/3*": [65, 79, 85, 95, 133, 143, 315, 364, 364], "ζ = 1/2": [63, 70, 79, 104, 106, 158, 314, 359, 371]}, "(0, 0, ζ)": {"ζ = 0": [0, 0, 0, 109, 109, 156, 315, 360, 360], "ζ = 1/8*": [20, 20, 38, 107, 107, 155, 315, 360, 360], "ζ = 1/4*": [39, 39, 74, 100, 100, 150, 314, 360, 360], "ζ = 3/8*": [57, 57, 89, 89, 103, 141, 314, 360, 360], "ζ = 1/2": [70, 70, 79, 79, 123, 129, 314, 360, 360]}}, "density_of_states": {"bin_width_cm-1": 20, "percent_of_modes": [0, 1, 4, 19, 13, 16, 6, 6, 0, 0, 0, 0, 0, 0, 0, 7, 4, 10, 12, 0]}, "mean_frequency_cm-1": 179, "mean_frequency_by_element_cm-1": {"Li": 341, "Ba": 80, "As": 116}, "debye_temperature_of_the_mean_frequency_K": 344, "widest_gap_cm-1": 156, "branch_groups": [{"branches": 6, "range_cm-1": [0, 158], "kinetic_energy_percent": {"Ba": 50, "As": 49}}, {"branches": 1, "range_cm-1": [314, 329], "kinetic_energy_percent": {"Li": 98}}, {"branches": 2, "range_cm-1": [356, 383], "kinetic_energy_percent": {"Li": 96}}], "zero_point_energy_meV_per_atom": 33.3, "vibrational_free_energy_meV_per_atom": {"50 K": 32, "100 K": 27, "200 K": 6, "298 K": -26, "600 K": -166, "1000 K": -411}, "vibrational_entropy_J_per_K_mol_atoms": {"50 K": 5.3, "100 K": 14.0, "200 K": 26.8, "298 K": 35.6, "600 K": 52.3, "1000 K": 64.8}, "isochoric_heat_capacity_J_per_K_mol_atoms": {"50 K": 9.5, "100 K": 15.6, "200 K": 21.0, "298 K": 22.9, "600 K": 24.4, "1000 K": 24.7}, "isochoric_specific_heat_at_298_K_J_per_g_K": 0.314, "mean_on_site_force_constant_N_per_m": {"Li": 49, "Ba": 60, "As": 68}, "rms_displacement_along_one_axis_at_298_K_Å": {"Li": 0.126, "Ba": 0.105, "As": 0.104}, "rms_displacement_along_one_axis_at_0_K_Å": {"Li": 0.088, "Ba": 0.041, "As": 0.047}, "rms_displacement_by_axis_at_298_K_Å": {"Li": {"c": 0.132, "perpendicular to c": 0.122}, "Ba": {"c": 0.11, "perpendicular to c": 0.103}, "As": {"c": 0.117, "perpendicular to c": 0.097}}}, "structure": {"cell": {"a": 4.506, "c": 4.571}, "sites": [["Li", "1a", 0, 0, 0], ["Ba", "1d", "1/3", "2/3", 0.5], ["As", "1e", "2/3", "1/3", 0]], "relaxed_in": "r²SCAN+rVV10", "starting_structure": "a calculated one from the Materials Project"}, "ground_state": {"method": "r²SCAN+rVV10", "program": "dft", "energy_above_hull_meV_per_atom": 44, "magnetic_order": "none"}, "notes_on_the_results": {"notes": ["The zone's boundary is listed only where a wave doubles the cell. The softest mode there has 92% of its kinetic energy on Ba, and moves the atoms mostly along c. Ba moves furthest.", "The remaining notes are on the crystal's structure and ground state.", "The crystal lies 44 meV per atom above another structure of this formula, one built by analogy with a form of LiBaP, in space group P6_3/mmc.", "At its size, the gap in r²SCAN+rVV10 is typically 20 to 40% too narrow, by our tests, and can be under half the real one."]}, "run_times": {"this_property": ["r²SCAN+rVV10 single point (3 atoms, 10×10×10 k-mesh): 15 s on 4 vCPUs (AMD EPYC).", "r²SCAN+rVV10 single point, 14 runs: from 8 s (3 atoms, 10×10×10 k-mesh) to 16 s (6 atoms, 500 k-points) on 16 vCPUs (AMD EPYC), summing to 2.8 min.", "r²SCAN DFPT permittivity and Born charges with their ground state (3 atoms, 7×7×7 k-mesh, further k-points of its own for the field's response): 51 s on 4 vCPUs (AMD EPYC).", "phonopy, phonon spectrum and thermal properties from given force constants (3 atoms): 1 s on 4 vCPUs (Intel Xeon).", "phonopy, phonon density of states from given force constants (3 atoms): 1 s on 4 vCPUs (Intel Xeon).", "phonopy, phonon dispersion from given force constants (3 atoms): 1 s on 4 vCPUs (Intel Xeon).", "Together these used 50 vCPU-minutes."]}}